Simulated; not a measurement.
{"formula": "CrMn3Ni12", "space_group": "P4/mmm", "property": "relaxed structure and formation energy", "method": {"name": "r²SCAN", "program": "dft", "known_error": "On magnetic metals in our tests, it missed measured formation enthalpies by 0.08 eV per atom and volumes by 2% on average. Its competing phases and elements may have used any of our builds. Put on one zero, their energies agreed within 0.13 meV per atom in nine of ten, but about one magnetic run in fifty ended in another state."}, "notes": ["A learned potential took the relaxation's first steps, and DFT finished it. No distortion of lower symmetry was looked for, except any that an order of spins or orbitals brings, so the crystal may be unstable against one.", "The hull is built from a list of measured and predicted phases of these elements, in the same method. Most of those were relaxed by a learned potential and then loosely by DFT, which in a few left the potential's cell as it was.", "In our tests the cohesive energies of 22 transition metals missed by 0.4 eV per atom on average, and a compound carries its elements' errors in proportion.", "The states at the Fermi level are averaged over about 0.1 eV.", "A label such as Mn1 counts that element's sites, in the structure's order.", "Our list of phases has no other structure of this formula, so none was compared.", "r²SCAN puts the magnetic metals Cr, Fe and Co too low in energy beside many of their compounds, so one that has been made can seem unstable, most of all where that element is among its competing phases. In our tests, the formation energies of CoSb, Co₂P, Zr₂Co, HfCo₂, FeGe, FeSi and Cr₃Si lay about 0.1 to 0.2 eV per atom above measured ones, but those of Pt's alloys with Cr or Fe (CrPt₃, FePt, FePt₃ and Fe₃Pt) lay about as far below.", "r²SCAN can give a metal moments that are too large, or that the real one lacks, and can choose the wrong order."], "values": {"formation_energy_eV_per_atom": -0.144, "energy_above_hull_meV_per_atom": 8, "cohesive_energy_eV_per_atom": 4.46, "band_gap_eV": 0.0, "states_at_fermi_level_per_eV_per_atom": 0.58, "unenhanced_sommerfeld_coefficient_mJ_per_K2_per_mol_of_atoms": 1.37, "density_g_per_cm3": 8.61, "volume_Å3_per_atom": 11.11, "magnetic_order": "ferromagnetic", "kind_of_order_is_decided_in_this_method": true, "net_moment_μB_per_formula_unit": 20.11, "dimensions_of_bonding": 3, "is_polar": false, "nearest_neighbours_Å": {"Cr–Ni": 2.49, "Ni–Ni": 2.49, "Mn–Ni": 2.5}, "neighbours": {"Cr": "12 Ni (8 at 2.49 and 4 at 2.50 Å) [cuboctahedron]", "Mn1 and Mn2": "12 Ni at 2.50 to 2.52 Å [cuboctahedron]", "Ni1": "8 Ni at 2.49 Å and 4 Cr at 2.50 Å [cuboctahedron]", "Ni2, Ni3 and Ni5": "4 Mn at 2.50 to 2.51 Å and 8 Ni at 2.50 to 2.51 Å [cuboctahedron]", "Ni4": "2 Cr at 2.49 Å, 8 Ni (2 at 2.49, 4 at 2.50 and 2 at 2.51 Å) and 2 Mn at 2.52 Å [cuboctahedron]"}, "shortest_distances_of_other_pairs_Å": {"Cr–Cr": 3.54, "Mn–Mn": 3.54, "Cr–Mn": 3.54}, "lowest_mixture_of_other_formulas": [{"formula": "MnNi3", "space_group": "Pm-3m", "share_of_atoms": 0.75, "formation_energy_eV_per_atom": -0.203, "structure_is_from": "the Materials Project"}, {"formula": "Ni", "share_of_atoms": 0.188}, {"formula": "Cr", "share_of_atoms": 0.062}], "energy_above_that_mixture_meV_per_atom": 8}, "structure": {"cell": {"a": 3.54, "c": 14.176}, "sites": [["Cr", "1a", 0, 0, 0], ["Mn", "1b", 0, 0, 0.5], ["Mn", "2g", 0, 0, 0.2499], ["Ni", "1c", 0.5, 0.5, 0], ["Ni", "1d", 0.5, 0.5, 0.5], ["Ni", "2h", 0.5, 0.5, 0.249], ["Ni", "4i", 0, 0.5, 0.1235], ["Ni", "4i", 0, 0.5, 0.3746]], "relaxed_in": "r²SCAN", "before_relaxation": {"source": "a calculated one from the Alexandria database", "space_group": "P4/mmm", "cell": {"a": 3.549, "c": 14.243}, "sites": [["Cr", "1a", 0, 0, 0], ["Mn", "1b", 0, 0, 0.5], ["Mn", "2g", 0, 0, 0.2496], ["Ni", "1c", 0.5, 0.5, 0], ["Ni", "1d", 0.5, 0.5, 0.5], ["Ni", "2h", 0.5, 0.5, 0.2481], ["Ni", "4i", 0, 0.5, 0.1222], ["Ni", "4i", 0, 0.5, 0.3743]]}}, "notes_on_the_results": {"notes": ["The formation energy is relative to antiferromagnetic bcc Cr, antiferromagnetic δ-Mn (lower in r²SCAN than its usual form) and ferromagnetic fcc Ni.", "The relaxed crystal is itself among the listed phases, one from Alexandria."]}, "run_times": {"relaxation_and_ground_state": ["The learned potential PET-OMat, first guess at the structure, which DFT may not use (16 atoms): 9 s on 4 vCPUs (AMD EPYC).", "r²SCAN single point, 7 runs (16 atoms, spin-polarised): from 14 s (50 k-points) to 46 s (256 k-points, light settings) on 4 vCPUs (AMD EPYC), summing to 3.7 min.", "r²SCAN single point, 10 runs (spin-polarised): from 35 s to 89 s (both of those: 32 atoms, 128 k-points, light settings) on 16 vCPUs, summing to 9.5 min.", "r²SCAN relaxation, 2 runs (16 atoms, 256 k-points, spin-polarised, 4 steps): 20 to 22 s each on 16 vCPUs (AMD EPYC).", "r²SCAN single point with band energies (16 atoms, 1,176 k-points, bands at 141 k-points, spin-polarised): 57 s on 16 vCPUs (AMD EPYC).", "Together these used 3.2 vCPU-hours."]}}